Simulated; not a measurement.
{"formula": "Cs2KGdF6", "space_group": "I4/m", "property": "refractive index and optical absorption", "method": {"name": "r²SCAN by independent particles, moved to HSE06's gap, without excitons, local fields, phonons or spin–orbit coupling", "program": "dft", "known_error": "We have no test on magnets, and in our tests on 54 other crystals with direct gaps over 1.2 eV, it missed the refractive index measured below the gap by 3% on average."}, "notes": ["In a magnet one shift for all transitions is crude, and those within an ion's own shell, which colour many such crystals, are missing. r²SCAN misplaces the f levels of Gd, so the transitions from or to them are unreliable.", "The onsets rest on HSE06's gap, which is too narrow in such halides, and leave out excitons, which lower a real edge and so take back part of that error. In our tests on five, that gap lay from 1.5 eV under the measured edge of absorption to 0.3 above it.", "The remaining notes are on the crystal's structure and ground state.", "The gap of a halide in r²SCAN is typically 25 to 35% too narrow, by our tests.", "r²SCAN can choose the wrong magnetic order, or give one to a crystal that really has none."], "caution": "The crystal's structure or ground state is in some doubt; see the notes after the results.", "structure": {"cell": {"a": 6.675, "c": 9.617}, "sites": [["Cs", "4d", 0, 0.5, 0.25], ["K", "2a", 0, 0, 0], ["Gd", "2b", 0, 0, 0.5], ["F", "4e", 0, 0, 0.2693], ["F", "8h", 0.2242, 0.3154, 0]], "relaxed_in": "r²SCAN", "starting_structure": "a calculated one from the Open Quantum Materials Database"}, "values": {"refractive_index_at_long_wavelengths": 1.47, "electronic_permittivity": 2.16, "refractive_index_at_589_nm": 1.48, "birefringence_at_long_wavelengths": 0.001, "birefringence_at_589_nm": 0.001, "abbe_number": 92, "onset_of_direct_absorption_at_1_per_μm_eV": 8.9, "onset_above_band_gap_eV": 0.57, "onset_of_direct_absorption_at_10_per_μm_eV": 9.73, "direct_absorption_at_589_nm_per_μm": 0, "efficiency_of_an_ideal_solar_cell_0.5_μm_thick_by_direct_absorption_percent": 0.0}, "ground_state": {"method": "r²SCAN", "program": "dft", "energy_above_hull_meV_per_atom": 0, "magnetic_order": "ferromagnetic", "kind_of_order_is_decided_in_this_method": false}, "notes_on_the_results": {"notes": ["Every transition is moved up by 1.78 eV, which makes the least direct gap 8.33 eV, as in HSE06. That is also its band gap.", "The transition across r²SCAN's least direct gap, at Γ, is allowed: its Kane energy 2|p|²/m is 1.28 eV, as a mean over polarisations (1.2 across c and 1.4 along c). That is summed over the 3 transitions within about 0.03 eV of the lowest.", "Direct absorption that is under 1 per μm, but can still matter in a thick piece, begins at the least direct gap of 8.33 eV.", "Some polarisation reaches 1 per μm at 8.75 eV, and at 8.97 eV all of them do, a spread of 0.22 eV. By axis, it is first reached at 8.97 eV across c and 8.75 eV along c.", "Up to 15 eV, the mean ε₂, smoothed by 0.1 eV, has peaks of 1.7 at 10.3 eV, 2.6 at 11.9 eV and 1.9 at 13.8 eV.", "The remaining notes are on the crystal's structure and ground state.", "The crystal's relaxation began in space group P-1 with 10 atoms in the primitive cell, and ended within 0.03 Å of the higher symmetry of space group I4/m.", "The magnetic order is undecided, since the lowest states are too close to rank with confidence."]}, "run_times": {"this_property": ["HSE06 single point with band energies (10 atoms, 3×3×3 k-mesh, bands at 7 k-points, spin-polarised): 32 s on 16 vCPUs (Intel Xeon).", "r²SCAN single point with independent-particle optics (10 atoms, 6×6×6 k-mesh, 107 bands, k·p interpolation between the k-points, spin-polarised): 58 s on 16 vCPUs (Intel Xeon).", "r²SCAN single point with independent-particle optics (10 atoms, 6×6×6 k-mesh, 1 k-point for the optics, 42 empty bands, spin-polarised): 75 s on 16 vCPUs (Intel Xeon).", "Together these used 44 vCPU-minutes."]}}